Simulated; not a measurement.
{"title": "The residual resistivity of CoAl (CsCl type) with O between the sites, 2.8 for each 100 of all its sites", "composition, at.%": {"Co": 48.6, "Al": 48.6, "O": 2.8}, "the perfect crystal": "CoAl (CsCl type), Pm-3m (221)", "series": ["The residual resistivity of CoAl (CsCl type) with O between the sites", "The residual resistivity of CoAl (CsCl type) with defects, about 3 for each 100 of all the crystal's sites", "The residual resistivity of conductors with O between the sites, about 3 for each 100 of all the crystal's sites"], "method": "The Kubo–Greenwood formula, summed by our own script on the levels and velocities of plane-wave PAW DFT in VASP 6.6.1, in PBEsol, r²SCAN and LDA, all on structures that PBEsol relaxed at 520 eV on 2×2×2 k-points. Each method has one self-consistent run on each cell, on 8 other inequivalent k-points, at 400 eV, with a Gaussian smearing of 0.1 eV and the PBE PAW datasets O, Al and Co. The moments are collinear and began parallel, but were free to turn over, and no other magnetic order was tried. Each spin's resistivity is fitted alone, and the two are combined in parallel, as if no spin flipped. PBEsol comes first, since r²SCAN tends to overestimate metals' moments. Since weak moments are easily lost, each run's charge first settled without spin, and moments of 0.8 μB on each Co then had 20 steps of plain mixing, before Pulay's. The atoms' relaxation lacked that care, and may have had smaller moments or none. The perfect crystal was run without spin, though r²SCAN gives it moments in some of our other runs. A periodic cell conducts perfectly by itself, so each one's conductivity, as a mean over directions, was summed with an added scattering rate η of 0.1 to 0.5 eV (a Lorentzian's half width), and fitted to 1/(ρ + aη) + cη. The result is the cells' mean ρ, and the extrapolation is our own. The atoms are at rest, so it leaves out phonons, as well as grain boundaries, surfaces, spin–orbit coupling and localisation beyond the cell.", "structures found by": "Three supercells of different shapes each had 106 Co and 106 Al sites. In each, 6 O atoms were put at random, but at least 2.45 Å apart, on images of one place. That place is the lowest that the learned potential PET-MAD found for a lone one, by relaxing it from 4 holes and points between neighbours. Each cell was shaken and relaxed on PET-MAD, and PBEsol then relaxed its atoms and its cell. The disorder is frozen in, and wasn't annealed. We didn't calculate whether the crystal would hold so much, or would hold it in this form, so a real film may instead have other defects, clusters or a second phase.", "our tests": "We compared about 680 of our results with about 3 defects for each 100 sites, in PBEsol, with the dilute limit by another method and program, which they needn't match exactly. In hosts with ample carriers, about 530 defects with no spin gave a median of 0.99 times that limit, with four fifths between 0.78 and 1.22 times, and all between 0.3 and 2.5. Another 70 weak scatterers, whose limit is under 5 µΩ·cm, gave 0.8 to 2.3 times, and 34 that were run with spin 0.2 to 1.9. In semimetals and other hosts with few carriers, 46 gave 0.1 to 3.3 times. That leaves out the cases that we call unresolved and ten whose guests lay in another place, and no larger amount was compared. The functionals share these errors, so their spread is no bound on them.", "lab check": "This method narrowly passed its lab check on crystals. r²SCAN (or PBEsol, for three with moments) was off by a factor of 1.32 on average, where our limit for passing is 1.35, against the measured residual resistivities of 21 crystals with 2 to 26% of vacancies or solutes. It gave 0.6 to 1.3 times the measured value, but 3.5 times for one nitride whose perfect crystal is unstable. It put in the right order all ten pairs that differ only in amount, and whose measured values differ by over 20%. None had interstitials or exchanged atoms, and none was of NiAl, TiN, Ru, Mo, Rh or Ir.", "doubts": ["Its moments began parallel, and its electrons' spins never flip. Unaligned moments or spin–orbit coupling could raise the value. r²SCAN tends to overestimate metals' moments."], "results": {"PBEsol": {"the residual resistivity, in µΩ·cm": 98.4, "the same from each cell alone, µΩ·cm": [86.6, 101, 107], "the same from η of 0.2 to 0.6 eV, µΩ·cm": 115, "the same for each spin alone, along the starting moments and against them, as a mean over the cells with spin, µΩ·cm": [200, 200], "the same for the perfect crystal, which should give zero, µΩ·cm": 3.5, "states at the Fermi level, per eV and atom": 0.39, "the perfect crystal's states there": 0.36, "mean and largest size of an atom's moment, μB": [0.0, 0.15]}, "r²SCAN": {"the residual resistivity, in µΩ·cm": 94.7, "the same from each cell alone, µΩ·cm": [72.4, 100, 112], "the same from η of 0.2 to 0.6 eV, µΩ·cm": 110, "the same for each spin alone, along the starting moments and against them, as a mean over the cells with spin, µΩ·cm": [200, 190], "the same for the perfect crystal, which should give zero, µΩ·cm": 3.5, "states at the Fermi level, per eV and atom": 0.27, "mean and largest size of an atom's moment, μB": [0.17, 0.88], "each cell's net moment and the sum of its atoms' moments' sizes, μB": [[18.3, 35.7], [17.9, 35.6], [17.1, 36.9]]}, "LDA": {"the residual resistivity, in µΩ·cm": 95.1, "the same from each cell alone, µΩ·cm": [89.1, 98.4, 97.8], "the same from η of 0.2 to 0.6 eV, µΩ·cm": 111, "the same for each spin alone, along the starting moments and against them, as a mean over the cells with spin, µΩ·cm": [190, 190], "the same for the perfect crystal, which should give zero, µΩ·cm": 3.2, "states at the Fermi level, per eV and atom": 0.4, "the perfect crystal's states there": 0.37, "mean and largest size of an atom's moment, μB": [0.0, 0.01], "each cell's net moment and the sum of its atoms' moments' sizes, μB": [[0.0, 0.0], [0.0, 0.0], [0.0, 0.0]]}}, "the methods' range, as % of their mean": 4, "the resistivity over the number of defects for each 100 of all the sites, µΩ·cm": {"PBEsol": 35, "r²SCAN": 33, "LDA": 34}, "the relaxed cells, in PBEsol": {"density, g/cm³": 6.25, "the perfect crystal's density, g/cm³": 6.36, "swelling over the perfect crystal with as many sites, % by volume (unsure by 0.5 points or more)": 2.8, "a guest's mean number of host atoms within 1.25 times its distance from the second nearest": {"Al": 3.6, "Co": 2.0}, "the largest principal strain of any cell against the perfect crystal, at equal volumes, % (unsure by up to 2 points)": 0.7, "rms move of the atoms from their sites, Å": 0.11, "shortest and typical distance from an atom of the first element to the nearest of the second, Å": {"O–O": [2.64, 4.19], "O–Al": [1.8, 1.87], "O–Co": [1.82, 1.83], "Al–Al": [2.74, 2.8], "Al–Co": [2.26, 2.43], "Co–Co": [2.51, 2.81]}}, "the first cell": {"vectors, Å": [[-0.002, -11.464, 5.655], [2.85, -5.737, -11.321], [14.219, 2.867, 2.823]], "atoms, Å": [["O", 12.79, -2.82, 3.03], ["O", 2.84, -10.02, -2.55], ["O", 7.12, 0.42, 0.02], ["O", 2.93, -15.76, -5.78], ["O", 11.5, -10.04, 5.54], ["O", 5.73, -4.31, -8.37], ["Al", 4.26, -10.03, -7.05], ["Al", 4.24, -15.78, -4.27], ["Al", 4.31, -12.81, -4.29], ["Al", 4.27, -12.89, -1.35], ["Al", 4.28, -10.0, -4.23], ["Al", 4.31, -10.02, -1.37], ["Al", 4.26, -10.03, 1.42], ["Al", 4.21, -10.01, 4.25], ["Al", 4.23, -7.23, -7.05], ["Al", 4.33, -7.11, -4.29], ["Al", 4.32, -7.12, -1.39], ["Al", 4.29, -7.16, 1.43], ["Al", 4.27, -7.14, 4.25], ["Al", 4.25, -4.31, -7.09], ["Al", 4.3, -4.3, -4.27], ["Al", 4.3, -4.31, -1.43], ["Al", 4.3, -4.32, 1.41], ["Al", 7.14, -10.03, -7.07], ["Al", 4.28, -12.9, 1.42], ["Al", 4.23, -1.48, -1.45], ["Al", 4.26, -1.54, 1.41], ["Al", 7.04, -15.73, -4.23], ["Al", 7.16, -12.81, -4.27], ["Al", 7.15, -12.83, -1.38], ["Al", 7.12, -10.0, -4.23], ["Al", 7.12, -10.01, -1.41], ["Al", 7.12, -10.04, 1.43], ["Al", 7.13, -9.97, 4.19], ["Al", 7.15, -7.22, -7.05], ["Al", 7.12, -7.16, -4.24], ["Al", 7.12, -7.17, -1.41], ["Al", 7.11, -7.18, 1.42], ["Al", 7.11, -7.16, 4.26], ["Al", 9.95, -12.89, -4.25], ["Al", 7.14, -4.29, -7.06], ["Al", 7.11, -4.3, -4.26], ["Al", 7.12, -4.31, -1.42], ["Al", 7.1, -4.31, 1.4], ["Al", 9.95, -10.03, -7.07], ["Al", 7.12, -12.88, 1.42], ["Al", 7.12, -1.44, -1.43], ["Al", 7.09, -1.44, 1.41], ["Al", 9.94, -7.16, -7.09], ["Al", 9.94, -15.7, -4.18], ["Al", 9.96, -12.89, -1.42], ["Al", 9.96, -10.01, -4.23], ["Al", 9.96, -10.02, -1.41], ["Al", 9.98, -10.03, 1.42], ["Al", 10.01, -9.99, 4.22], ["Al", 9.95, -7.16, -4.24], ["Al", 9.95, -7.17, -1.42], ["Al", 9.96, -7.17, 1.41], ["Al", 9.93, -7.1, 4.22], ["Al", 12.78, -12.82, -4.2], ["Al", 9.94, -4.31, -7.09], ["Al", 9.95, -4.31, -4.26], ["Al", 9.95, -4.32, -1.43], ["Al", 9.89, -4.36, 1.37], ["Al", 9.88, -4.33, 4.29], ["Al", 9.96, -1.44, -4.26], ["Al", 9.98, -1.55, -1.49], ["Al", 9.9, -1.52, 1.44], ["Al", 12.73, -7.15, -7.05], ["Al", 9.97, 1.47, 1.43], ["Al", 12.8, -12.9, -1.43], ["Al", 12.78, -10.01, -4.23], ["Al", 12.78, -10.02, -1.41], ["Al", 12.78, -10.04, 1.41], ["Al", 12.84, -10.05, 4.19], ["Al", 12.77, -7.16, -4.24], ["Al", 12.79, -7.16, -1.41], ["Al", 12.8, -7.15, 1.41], ["Al", 12.85, -7.1, 4.21], ["Al", 12.83, -7.08, 7.09], ["Al", 12.8, -4.3, -7.09], ["Al", 12.79, -4.31, -4.27], ["Al", 12.8, -4.32, -1.43], ["Al", 12.8, -4.34, 1.39], ["Al", 12.8, -4.3, 4.25], ["Al", 15.6, -9.93, -4.29], ["Al", 12.79, -1.45, -4.27], ["Al", 12.83, -1.52, -1.46], ["Al", 12.84, -1.54, 1.46], ["Al", 12.77, -1.41, 4.29], ["Al", 12.77, 1.33, 1.37], ["Al", 15.59, -4.37, -7.07], ["Al", 15.63, -12.91, -1.41], ["Al", 15.54, -10.02, -1.41], ["Al", 15.6, -10.09, 1.44], ["Al", 1.41, -12.92, 1.42], ["Al", 15.64, -7.17, -4.24], ["Al", 15.63, -7.15, -1.41], ["Al", 1.38, -10.04, -1.37], ["Al", 1.43, -10.03, 1.42], ["Al", 1.46, -10.03, 4.22], ["Al", 15.64, -4.32, -4.27], ["Al", 15.61, -4.25, -1.47], ["Al", 1.47, -7.16, -1.44], ["Al", 1.49, -7.18, 1.45], ["Al", 4.31, -12.83, -7.1], ["Al", 15.66, -1.45, -4.29], ["Al", 1.44, -4.32, -4.27], ["Al", 1.49, -4.3, -1.47], ["Al", 1.48, -4.3, 1.44], ["Al", 1.44, -1.5, -1.47], ["Al", 4.25, -7.3, -9.92], ["Co", 2.89, -11.45, -8.49], ["Co", 14.18, 2.48, 2.81], ["Co", 2.82, -13.93, -5.67], ["Co", 2.85, -14.35, -2.86], ["Co", 2.83, -11.39, -5.62], ["Co", 2.82, -11.82, -2.84], ["Co", 2.83, -11.5, 0.03], ["Co", 2.84, -11.48, 2.82], ["Co", 2.83, -8.64, -8.48], ["Co", 2.84, -8.59, -5.64], ["Co", 2.89, -8.23, -2.91], ["Co", 2.87, -8.57, 0.03], ["Co", 2.86, -8.59, 2.85], ["Co", 2.85, -5.79, -8.52], ["Co", 2.86, -5.73, -5.69], ["Co", 2.89, -5.69, -2.87], ["Co", 2.93, -5.73, 0.0], ["Co", 2.88, -5.72, 2.85], ["Co", 2.85, -2.89, -5.65], ["Co", 2.88, -2.89, -2.87], ["Co", 2.87, -2.91, -0.03], ["Co", 2.78, -0.07, 0.02], ["Co", 5.68, -14.27, -5.65], ["Co", 5.71, -13.94, -2.85], ["Co", 5.72, -11.41, -5.67], ["Co", 5.7, -11.4, -2.82], ["Co", 5.7, -11.45, 0.02], ["Co", 5.67, -11.46, 2.84], ["Co", 5.71, -8.68, -8.47], ["Co", 5.71, -8.6, -5.65], ["Co", 5.7, -8.57, -2.83], ["Co", 5.7, -8.6, 0.02], ["Co", 5.68, -8.6, 2.84], ["Co", 5.64, -8.55, 5.66], ["Co", 5.67, -6.13, -8.51], ["Co", 5.71, -5.76, -5.68], ["Co", 5.72, -5.72, -2.83], ["Co", 5.72, -5.74, 0.0], ["Co", 5.7, -5.74, 2.84], ["Co", 5.71, -2.84, -5.65], ["Co", 5.71, -2.87, -2.84], ["Co", 5.71, -2.87, -0.02], ["Co", 5.7, -2.89, 2.83], ["Co", 5.35, -0.05, 0.01], ["Co", 8.52, -14.29, -2.83], ["Co", 8.55, -11.43, -5.66], ["Co", 8.56, -11.43, -2.82], ["Co", 8.55, -11.44, 0.01], ["Co", 8.57, -11.47, 2.83], ["Co", 8.54, -8.6, -5.65], ["Co", 8.55, -8.59, -2.82], ["Co", 8.53, -8.6, 0.01], ["Co", 8.55, -8.59, 2.83], ["Co", 8.59, -8.52, 5.66], ["Co", 8.5, -5.76, -8.5], ["Co", 8.53, -5.74, -5.66], ["Co", 8.53, -5.74, -2.84], ["Co", 8.51, -5.76, -0.01], ["Co", 8.5, -5.74, 2.83], ["Co", 8.53, -2.86, -5.67], ["Co", 8.53, -2.89, -2.86], ["Co", 8.5, -2.88, -0.03], ["Co", 8.45, -2.89, 2.84], ["Co", 8.88, -0.11, -0.03], ["Co", 11.38, -14.32, -2.83], ["Co", 11.35, -11.44, -5.64], ["Co", 11.36, -11.44, -2.82], ["Co", 11.37, -11.46, -0.02], ["Co", 11.39, -11.51, 2.81], ["Co", 11.34, -8.59, -5.64], ["Co", 11.37, -8.58, -2.82], ["Co", 11.37, -8.59, -0.01], ["Co", 11.39, -8.56, 2.82], ["Co", 11.38, -8.2, 5.68], ["Co", 11.38, -5.73, -8.5], ["Co", 11.35, -5.72, -5.66], ["Co", 11.37, -5.74, -2.84], ["Co", 11.36, -5.75, -0.01], ["Co", 11.36, -5.71, 2.81], ["Co", 11.37, -5.65, 5.66], ["Co", 11.37, -2.88, -5.69], ["Co", 11.38, -2.91, -2.88], ["Co", 11.37, -2.96, 0.01], ["Co", 10.99, -2.94, 2.84], ["Co", 11.41, -0.42, 0.02], ["Co", 11.33, -0.04, 2.82], ["Co", 14.24, -14.32, -2.85], ["Co", 14.22, -11.43, -2.82], ["Co", 14.18, -11.48, 0.0], ["Co", 14.21, -11.51, 2.81], ["Co", 14.16, -8.58, -5.65], ["Co", 14.19, -8.57, -2.82], ["Co", 14.2, -8.6, 0.01], ["Co", 14.22, -8.61, 2.82], ["Co", 14.22, -8.59, 5.64], ["Co", 14.19, -5.75, -5.65], ["Co", 14.21, -5.73, -2.84], ["Co", 14.23, -5.72, -0.02], ["Co", 14.26, -5.7, 2.81], ["Co", 14.24, -5.66, 5.65], ["Co", 14.21, -2.89, -5.67], ["Co", 14.22, -2.88, -2.88], ["Co", 14.24, -2.89, -0.01], ["Co", 14.6, -2.87, 2.8], ["Co", 14.23, -0.08, -0.03], ["Co", 14.24, -0.09, 2.8]]}, "run_times": ["relaxations with the learned potential PET-MAD, and not DFT, 5 runs (55 to 218 atoms): 28 to 1,306 s each on 4 vCPUs (AMD EPYC, Intel Xeon).", "PBEsol test for moments, in VASP, 4 runs (212 to 218 atoms): 1,451 to 2,121 s each on 32 vCPUs (AMD EPYC).", "PBEsol relaxation, in VASP, 8 runs (212 to 218 atoms): 335 to 6,934 s each on 32 vCPUs (AMD EPYC).", "r²SCAN single point with optical matrix elements, in VASP, 6 runs (212 to 218 atoms): 1,456 to 26,289 s each on 32 vCPUs (AMD EPYC).", "PBEsol single point with optical matrix elements, in VASP, 6 runs (212 to 218 atoms): 1,378 to 6,552 s each on 32 vCPUs (AMD EPYC, Intel Xeon).", "LDA single point with optical matrix elements, in VASP, 6 runs (212 to 218 atoms): 1,866 to 22,187 s each on 32 vCPUs (AMD EPYC, Intel Xeon)."]}